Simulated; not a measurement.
{"formula": "Tb2Se3", "space_group": "Pnma", "property": "band gap", "method": {"name": "HSE06, without phonons or spin–orbit coupling", "program": "our DFT code", "known_error": "In our tests on six semiconductors with 4f electrons in the core, HSE06's gap was narrower than the measured one, mostly an edge of absorption, by 0.35 eV on average and by up to 0.6."}, "notes": ["Real 4f levels can lie within the gap, and absorb light below it.", "The remaining notes are on the crystal's structure and ground state.", "A real form can lie above another if it is made at high pressure or temperature. DFT can also misrank two forms, as r²SCAN puts rutile above anatase, and hcp Co above bcc.", "Tb is calculated as trivalent, with its 4f electrons held in the core, so their moment and levels are left out. Its PAW file is pslibrary's, regenerated with an added f projector that was set by agreement with VASP."], "structure": {"cell": {"a": 11.151, "b": 4.032, "c": 11.003}, "sites": [["Tb", "4c", 0.0126, 0.25, 0.1871], ["Tb", "4c", 0.1931, 0.25, 0.5023], ["Se", "4c", 0.1188, 0.25, 0.944], ["Se", "4c", 0.2738, 0.25, 0.1953], ["Se", "4c", 0.4547, 0.25, 0.8739]], "relaxed_in": "r²SCAN", "starting_structure": "a calculated one from the Materials Project"}, "values": {"band_gap_eV": 0.96, "gap_type": "direct", "valence_top_at": "Γ", "conduction_bottom_at": "Γ", "least_direct_gap_eV": 0.96}, "ground_state": {"method": "r²SCAN", "program": "our DFT code", "energy_above_hull_meV_per_atom": 13, "band_gap_eV": 0.64, "magnetic_order_without_4f_moments": "none"}, "notes_on_the_results": {"notes": ["The remaining notes are on the crystal's structure and ground state.", "The crystal lies 13 meV per atom above another structure of this formula, one built by analogy with a form of Y₂Se₃, in space group Fddd."]}, "run_times": {"this_property": ["Our DFT code, HSE06 single point (20 atoms, 32 k-points): 2.3 min on 32 vCPUs (AMD EPYC)."]}}